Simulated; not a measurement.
{"material": "amorphous Sn₄₇Ga₂₅Zn₂₃In₅ oxide", "family": "amorphous oxide semiconductors", "design": {"base": "Sn", "second": "In", "second_percent": 5, "third": "Zn", "third_percent": 23, "fourth": "Ga", "fourth_percent": 25}, "nominal_atomic_percent": {"Ga": 9.54, "In": 1.91, "O": 61.83, "Sn": 17.94, "Zn": 8.78}, "method": "One cell of this glass, which learned potentials quenched from the melt and DFT then relaxed. One cell's values scatter about the glass's. Springs kept the hot anions from pairing. So fast a quench leaves more disorder than a real glass has, and the composition may really crystallise or unmix. VASP then calculated the cells in r²SCAN+rVV10 at one k-point, without spin. A cell counts as relaxed if no force is over 0.15 eV/Å. A learned potential proposes how the ions follow a strain or a field, and directions in which it slides are pinned. That can leave one cell's modulus a fifth too high. The moduli are Voigt's averages, an upper bound. Neighbours are counted within 1.32 times the cation's usual distance to its three nearest anions, and their means are over the cations. The mean bond length averages each kind of bond's median. The formation energy is from the elements' crystals and molecules, whose runs had their own cutoff and k-meshes, with no correction. The electrons' responses are plain r²SCAN's. ε∞ is from our DFT code, by perturbation theory on a 3×3×3 mesh, with the cells as VASP had relaxed them. The ions' part of κ is VASP's, with Born charges from a finite field at one k-point. The spectrum is VASP's, of independent electrons on a 3×3×3 mesh, with the empty bands raised by HSE06's shift. Tauc's line is fitted where α is 30,000 to 200,000 per cm, and no gap is given where it ends well below the cells' lowest transitions. The index is at 633 nm, from our DFT code's ε∞, with that spectrum's dispersion.", "check_against_measurements": {"summary": "Against measurements on dense films and bulk glasses of oxides and oxynitrides, this method's mean error, and its root-mean-square error in a change, were: density 1% low and 5% (45 cases); Young's modulus 18% low and 21% (29 cases); index 1% high and 3% (34 cases); dielectric constant κ 3% low and 37% (76 cases); Tauc gap 13% low and 23% (31 cases, and 1 with no value). Over amorphous materials of all sorts, they were 1% high and 2% for 50 bond lengths, and 1% high and 13% for 53 coordination numbers. No formation energy or thermal conductivity was compared. Those cases had ε∞ from VASP's finite field at one k-point, so the index and κ with our DFT code's ε∞ haven't been compared with measurements.", "properties": {"density": {"bar": "met", "least_change_taken_as_resolved": "12%"}, "Young's modulus": {"bar": "missed, with an error in a change of 21% (23% among films), against a bar of 11% and 64% for predicting no change", "least_change_taken_as_resolved": "26%"}, "refractive index": {"bar": "missed, with an error in a change of 4.1% among films, against a bar of 3.5% and 19% for predicting no change", "least_change_taken_as_resolved": "7%"}, "dielectric constant κ": {"bar": "missed, with an error in a change of 37% (45% among films), against a bar of 15% and 90% for predicting no change", "least_change_taken_as_resolved": "57%"}, "mean bond length": {"bar": "missed, with an error in a change of 2.7% among films, against a bar of 2% and 22% for predicting no change", "least_change_taken_as_resolved": "4%"}, "mean coordination number": {"bar": "missed, with an error in a change of 13% (15% among films), against a bar of 10% and 69% for predicting no change", "least_change_taken_as_resolved": "17%"}}}, "atoms_in_the_cell": {"Ga": 10, "In": 2, "O": 63, "Sn": 18, "Zn": 9}, "density_g_per_cm3": 6.115, "youngs_modulus_gpa": 116.769, "mean_coordination": 5.154, "mean_bond_length_angstrom": 2.015, "formation_energy_ev_per_atom": -1.795, "static_dielectric_constant": 13.926, "refractive_index": 2.076, "tauc_gap_ev": 2.409, "bulk_modulus_gpa": 123.593, "shear_modulus_gpa": 43.488, "electronic_dielectric_constant": 4.106, "hse06_gap_between_levels_at_gamma_ev": 2.187, "failures": [], "structure_from_the_learned_potential": {"cubic_cell_side_angstrom": 10.837, "positions_angstrom": {"Ga": [[1.309, 1.419, 1.226], [1.494, 2.921, 9.591], [6.274, 1.212, 4.935], [4.156, 10.27, 7.034], [2.698, 7.327, 9.822], [1.716, 10.429, 8.776], [8.238, 1.761, 2.057], [5.396, 0.647, 1.706], [6.322, 10.773, 9.616], [1.885, 6.974, 2.371]], "In": [[3.503, 2.451, 7.353], [10.8, 6.204, 10.342]], "O": [[6.774, 5.772, 6.085], [0.146, 10.216, 3.855], [0.428, 0.461, 6.172], [7.072, 7.017, 0.752], [1.719, 5.23, 3.02], [3.487, 6.609, 8.156], [1.851, 6.348, 0.447], [2.929, 2.811, 5.365], [2.381, 9.219, 7.189], [1.362, 3.166, 0.6], [2.957, 0.674, 1.698], [3.815, 6.998, 2.694], [8.719, 8.892, 2.035], [6.32, 6.495, 8.61], [3.669, 3.532, 3.018], [7.567, 3.35, 2.613], [5.043, 10.595, 0.067], [5.23, 2.351, 1.046], [3.152, 0.544, 8.094], [8.203, 4.016, 8.018], [9.065, 7.12, 9.216], [10.752, 4.328, 9.179], [1.06, 7.126, 8.656], [9.017, 1.57, 3.69], [2.575, 7.986, 4.865], [4.041, 5.85, 5.563], [8.334, 8.222, 6.88], [9.414, 5.026, 0.519], [5.727, 9.794, 8.191], [0.264, 8.054, 6.099], [10.738, 0.109, 1.199], [5.04, 9.03, 5.933], [6.321, 1.765, 9.245], [4.708, 9.713, 2.493], [7.876, 0.543, 7.214], [1.116, 1.057, 9.997], [1.24, 1.991, 3.162], [0.199, 7.403, 3.163], [9.123, 2.044, 0.478], [2.365, 9.236, 10.019], [3.385, 3.031, 9.426], [3.006, 10.75, 4.844], [10.161, 3.067, 5.565], [8.093, 10.096, 10.081], [6.33, 7.976, 3.781], [1.933, 8.845, 1.969], [9.751, 5.808, 6.656], [1.44, 5.316, 6.02], [7.174, 10.467, 4.804], [6.985, 4.159, 10.538], [4.225, 7.812, 0.058], [4.306, 4.928, 0.399], [9.496, 1.895, 8.852], [1.418, 2.908, 7.715], [7.174, 0.298, 1.91], [7.073, 2.783, 5.483], [5.253, 3.753, 7.765], [10.638, 10.103, 8.626], [10.416, 8.212, 0.27], [5.177, 1.416, 3.504], [8.763, 5.53, 3.861], [6.121, 5.429, 2.635], [5.216, 1.136, 6.508]], "Sn": [[3.175, 1.572, 3.69], [4.416, 8.43, 4.063], [8.838, 3.615, 9.995], [2.045, 7.128, 6.801], [10.731, 1.393, 4.486], [5.115, 5.739, 7.254], [6.943, 2.447, 7.447], [6.978, 9.595, 6.597], [5.206, 3.373, 10.196], [10.714, 9.108, 2.143], [3.451, 9.576, 0.863], [5.209, 6.515, 1.231], [2.818, 4.659, 4.546], [0.013, 4.181, 7.081], [8.41, 8.24, 0.092], [1.379, 9.625, 5.338], [8.03, 6.231, 7.628], [9.877, 0.458, 10.214]], "Zn": [[8.074, 5.19, 1.891], [9.778, 0.683, 7.338], [10.199, 8.282, 7.917], [8.516, 3.638, 4.419], [5.608, 3.55, 2.536], [2.635, 4.379, 1.388], [6.973, 6.253, 4.242], [7.289, 9.529, 3.095], [10.169, 6.597, 4.713]]}}, "structure_relaxed_by_dft": {"cubic_cell_side_angstrom": 10.816, "positions_angstrom": {"Ga": [[1.289, 1.426, 1.227], [1.48, 2.928, 9.57], [6.289, 1.212, 4.922], [4.146, 10.253, 7.016], [2.709, 7.314, 9.804], [1.707, 10.413, 8.756], [8.239, 1.751, 2.057], [5.388, 0.645, 1.699], [6.312, 10.743, 9.595], [1.867, 6.951, 2.372]], "In": [[3.5, 2.444, 7.335], [10.791, 6.198, 10.32]], "O": [[6.766, 5.748, 6.075], [0.15, 10.202, 3.845], [0.443, 0.469, 6.162], [7.065, 6.984, 0.752], [1.682, 5.205, 3.027], [3.486, 6.593, 8.139], [1.857, 6.327, 0.453], [2.926, 2.808, 5.351], [2.376, 9.206, 7.176], [1.346, 3.178, 0.607], [2.942, 0.676, 1.698], [3.795, 6.962, 2.705], [8.7, 8.86, 2.026], [6.307, 6.511, 8.588], [3.66, 3.53, 3.002], [7.566, 3.346, 2.612], [5.022, 10.57, 0.06], [5.205, 2.351, 1.037], [3.151, 0.552, 8.096], [8.2, 4.029, 8.008], [9.047, 7.105, 9.196], [10.748, 4.315, 9.165], [1.061, 7.107, 8.643], [8.972, 1.52, 3.712], [2.561, 7.963, 4.855], [4.048, 5.842, 5.537], [8.314, 8.192, 6.853], [9.4, 5.033, 0.516], [5.71, 9.755, 8.177], [0.258, 8.047, 6.087], [10.694, 0.111, 1.208], [5.022, 8.975, 5.927], [6.306, 1.761, 9.234], [4.688, 9.693, 2.498], [7.85, 0.526, 7.197], [1.097, 1.061, 9.98], [1.234, 1.998, 3.159], [0.187, 7.395, 3.164], [9.129, 2.056, 0.479], [2.352, 9.218, 10.002], [3.369, 3.051, 9.397], [3.011, 10.728, 4.835], [10.144, 3.068, 5.545], [8.077, 10.07, 10.062], [6.308, 7.944, 3.75], [1.928, 8.832, 1.972], [9.75, 5.802, 6.646], [1.453, 5.302, 6.016], [7.155, 10.422, 4.788], [6.973, 4.154, 10.513], [4.228, 7.804, 0.075], [4.296, 4.933, 0.38], [9.435, 1.892, 8.82], [1.409, 2.878, 7.684], [7.171, 0.288, 1.876], [7.076, 2.786, 5.488], [5.254, 3.748, 7.747], [10.607, 10.086, 8.602], [10.407, 8.204, 0.263], [5.18, 1.43, 3.491], [8.757, 5.532, 3.853], [6.101, 5.405, 2.646], [5.197, 1.125, 6.485]], "Sn": [[3.175, 1.57, 3.68], [4.402, 8.404, 4.057], [8.826, 3.619, 9.983], [2.034, 7.119, 6.792], [10.706, 1.397, 4.476], [5.109, 5.729, 7.239], [6.951, 2.444, 7.447], [6.954, 9.56, 6.579], [5.19, 3.372, 10.173], [10.692, 9.093, 2.139], [3.437, 9.563, 0.861], [5.2, 6.497, 1.246], [2.819, 4.654, 4.527], [0.023, 4.171, 7.065], [8.398, 8.213, 0.089], [1.378, 9.609, 5.324], [8.02, 6.213, 7.613], [9.848, 0.458, 10.188]], "Zn": [[8.062, 5.192, 1.891], [9.754, 0.676, 7.305], [10.17, 8.27, 7.897], [8.504, 3.648, 4.412], [5.605, 3.527, 2.544], [2.628, 4.383, 1.374], [6.964, 6.235, 4.237], [7.265, 9.502, 3.072], [10.15, 6.593, 4.725]]}}, "run_times": ["r²SCAN response to a field in our DFT code, 4 runs (100 to 102 atoms): 27 to 35 s each on one H100."]}